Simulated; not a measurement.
{"formula": "V2O5", "space_group": "Pbam", "property": "spin–orbit splittings at the band edges", "method": {"name": "r²SCAN with spin–orbit coupling", "program": "dft", "known_error": "In our tests on 11 semiconductors with no atom heavier than tellurium, r²SCAN's split-off energies were typically 5% under the measured ones (in Carrier and Wei, arXiv:cond-mat/0403409), while its gaps are usually too narrow, and its spin splittings have had only one test against measurement (Sakano et al., arXiv:1205.3005)."}, "notes": ["The bands, and so the gap, were made self-consistent with spin–orbit coupling, with no atom moved.", "The crystal has an inversion, which with time reversal keeps every level twofold, so no band's spins are split.", "Coordinates of k are in the reciprocal axes of the conventional cell.", "The remaining notes are on the crystal's structure and ground state.", "The gap in r²SCAN is typically 20 to 30% too narrow, by our tests."], "caution": "The crystal's structure or ground state is in some doubt; see the notes after the results.", "structure": {"cell": {"a": 4.874, "b": 12.17, "c": 3.222}, "sites": [["V", "4g", 0.1266, 0.1363, 0], ["O", "2a", 0, 0, 0], ["O", "4g", 0.1522, 0.7922, 0], ["O", "4h", 0.2153, 0.6284, 0.5]], "relaxed_in": "r²SCAN", "starting_structure": "a calculated one from the Alexandria database"}, "values": {"r²SCAN_gap_without_the_coupling_eV": 1.66, "r²SCAN_gap_with_the_coupling_eV": 1.66, "valence_top_at": "zone-boundary point k = (0, 0, 0.5)", "conduction_bottom_at": "Γ", "valence_spin_splitting_meV": 0, "valence_spin_splitting_coefficient_α_eV_Å": 0, "conduction_spin_splitting_meV": 0, "conduction_spin_splitting_coefficient_α_eV_Å": 0}, "measured": ["Measured on V2O5 (layered bulk V2O5, Pmmn): optical gap 2.35 eV (optical measurement from earlier literature).", "Measured on V2O5 (orthorhombic Pmmn): optical gap 2.11 eV (powder, 300 K, UV-vis diffuse reflectance).", "Measured on V2O5 (orthorhombic Pmmn): optical gap 2.08 eV (powder, 300 K, UV-vis diffuse reflectance)."], "ground_state": {"method": "r²SCAN", "program": "dft", "energy_above_hull_meV_per_atom": 62, "magnetic_order": "none"}, "notes_on_the_results": {"notes": ["Without the coupling, neither edge is a threefold level that lies clear of the other bands, so no split-off energy is given.", "The remaining notes are on the crystal's structure and ground state.", "The crystal lies 62 meV per atom above another structure of this formula, one from our own calculations in space group P4/n.", "Another structure of this formula, a measured one (COD 2020756) in space group Pmmn, lies 50 meV per atom below the crystal."]}, "run_times": {"this_property": ["r²SCAN+SOC single point with band energies (14 atoms, 48 k-points, with a search for the band edges over many further k-points): 13 s on 16 vCPUs (AMD EPYC)."]}}